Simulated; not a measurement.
{"formula": "AgMoF6", "space_group": "P-1", "property": "relaxed structure and formation energy", "method": {"name": "r²SCAN+U (U = 2.7 eV on Mo)", "program": "dft", "known_error": "On oxides and halides with a U in our tests, it missed measured formation enthalpies by 0.03 eV per atom and volumes by 1% on average. Its competing phases and elements may have used any of our builds. Put on one zero, their energies agreed within 0.13 meV per atom in nine of ten, but about one magnetic run in fifty ended in another state."}, "notes": ["The hull is built from a list of measured and predicted phases of these elements, in the same method. Most of those were relaxed by a learned potential and then loosely by DFT, which in a few left the potential's cell as it was.", "The energies of the metals with a U, and of O₂, F₂ and Cl₂, each have a shift that is fitted to measured formation enthalpies.", "In our tests on fluorides of Cr and Co, the method favoured the metal's higher valence by about 0.2 eV per metal atom, which bears on the energy above the hull.", "A label such as F1 counts that element's sites, in the structure's order.", "The formation energy is relative to fcc Ag, Mo's fitted energy and F₂'s fitted energy.", "Our list of phases has no other structure of this formula, so none was compared.", "The gap in r²SCAN+U may be too narrow, but a U on Mo or W can also open a gap in a crystal that is really a metal.", "r²SCAN+U can choose the wrong magnetic order, or give one to a crystal that really has none.", "A U can give moments to a compound with one d electron that really has none, as it does the metal SrVO₃, and VO₂, whose ions really pair.", "With a U, an order of the d orbitals can distort a crystal far more than it really does."], "caution": "Some of these results are doubtful; see the notes after them.", "values": {"formation_energy_eV_per_atom": -2.306, "energy_above_hull_meV_per_atom": 0, "band_gap_eV": 1.12, "gap_is_direct": false, "least_direct_gap_eV": 1.23, "density_g_per_cm3": 4.26, "volume_Å3_per_atom": 15.5, "magnetic_order": "ferromagnetic", "kind_of_order_is_decided_in_this_method": false, "net_moment_μB_per_formula_unit": 1.0, "dimensions_of_bonding": 3, "is_polar": false, "nearest_neighbours_Å": {"Mo–F": 1.88, "Ag–F": 2.38}, "neighbours": {"Ag": "6 F (2 at 2.38, 2 at 2.44 and 2 at 2.46 Å) [AgF₆ octahedron, angles 84 to 96°]", "Mo": "6 F (2 at 1.88, 2 at 1.89 and 2 at 1.92 Å) [MoF₆ octahedron, angles 87 to 93°]", "F1": "1 Mo at 1.89 Å and 1 Ag at 2.44 Å (Mo–F–Ag 132°)", "F2": "1 Mo at 1.92 Å and 1 Ag at 2.38 Å (Mo–F–Ag 136°)", "F3": "1 Mo at 1.88 Å and 1 Ag at 2.46 Å (Mo–F–Ag 138°)"}, "shortest_distances_of_other_pairs_Å": {"Ag–Mo": 3.97}, "lowest_mixture_of_other_formulas": [{"formula": "MoF6", "space_group": "Pnma", "share_of_atoms": 0.438, "formation_energy_eV_per_atom": -2.567, "structure_is_from": "the Materials Project"}, {"formula": "MoF5", "space_group": "C2/m", "share_of_atoms": 0.375, "formation_energy_eV_per_atom": -2.623, "structure_is_from": "the Materials Project"}, {"formula": "Ag2F", "space_group": "P-3m1", "share_of_atoms": 0.188, "formation_energy_eV_per_atom": -0.854, "structure_is_from": "the Materials Project"}], "energy_above_that_mixture_meV_per_atom": -39}, "structure": {"cell": {"a": 5.11, "b": 5.252, "c": 6.049, "alpha": 64.77, "beta": 65.17, "gamma": 61.33}, "sites": [["Ag", "1a", 0, 0, 0], ["Mo", "1h", 0.5, 0.5, 0.5], ["F", "2i", 0.1225, 0.448, 0.7114], ["F", "2i", 0.287, 0.8678, 0.2821], ["F", "2i", 0.4367, 0.7166, 0.709]], "relaxed_in": "r²SCAN+U (U = 2.7 eV on Mo)", "before_relaxation": {"source": "a calculated one from the Open Quantum Materials Database", "space_group": "R-3", "cell": {"a": 5.055, "c": 14.361}, "sites": [["Ag", "3a", 0, 0, 0], ["Mo", "3b", 0, 0, 0.5], ["F", "18f", 0.0022, 0.3867, 0.09]]}}, "notes_on_the_results": {"notes": ["DFT reaches this structure both by itself and after a learned potential has taken the relaxation's first steps. No distortion of lower symmetry was looked for, except any that an order of spins or orbitals brings, so the crystal may be unstable against one.", "Another state ties with parallel spins, which are shown by convention.", "The lowest orders that were compared lie within 1 meV per magnetic atom of each other, so in this method the crystal would order only below about 10 K, if at all, unless other pairs of spins couple more strongly.", "The crystal's relaxation began in space group R-3 with 8 atoms in the primitive cell, and didn't keep that symmetry.", "Through its 6 F, Ag shares corners with 6 Mo. Through its 6 F, Mo shares corners with 6 Ag.", "The magnetic order is undecided, since the lowest states are too close to rank with confidence.", "The gap depends on the order: in r²SCAN+U and on the same k-points, another state, with opposed spins and no net moment, has a gap that is 0.25 eV wider.", "Occupations of the d shells' natural orbitals, out of 1 for each spin, with U = 2.7 eV on Mo: Mo, majority 0.97, 0.34, 0.33, 0.29, 0.28 and minority 0.32 × 2, 0.26, 0.25, 0.20.", "The electrons with a U may settle in several states, and this is the lowest that a search found in this cell. The orbitals with a U have less symmetry than the starting structure, and the atoms were free to follow.", "The band gap is indirect, from Γ to the zone-boundary point k = (0.5, 0.5, 0.5). Both edges of the gap belong to the majority spin. The least direct gap within one spin lies at Γ. Here k is in the reciprocal axes of the conventional cell."]}, "run_times": {"relaxation_and_ground_state": ["The learned potential PET-MAD, first guess at the structure, which DFT may not use (8 atoms): 13 s on 4 vCPUs (AMD EPYC).", "r²SCAN+U single point, 5 runs (8 atoms, spin-polarised): from 12 s (81 k-points) to 25 s (400 k-points, light settings) on 4 vCPUs (AMD EPYC), summing to 98 s.", "r²SCAN+U search for the lowest filling of the orbitals, 5 runs (8 atoms, spin-polarised, light settings): from 10 s to 79 s (both of those: 3×3×3 k-mesh) on 4 vCPUs (AMD EPYC), summing to 4.7 min.", "r²SCAN+U single point, 24 runs (8 atoms): from 8 s (100 k-points, light settings) to 34 s (98 k-points, spin-polarised) on 4 vCPUs (AMD EPYC), summing to 7.4 min.", "r²SCAN+U single point, 13 runs (spin-polarised): from 8 s (16 atoms, 40 k-points, light settings) to 28 s (16 atoms, 196 k-points, light settings) on 16 vCPUs (AMD EPYC), summing to 3.0 min.", "r²SCAN+U relaxation, 2 runs (8 atoms, spin-polarised): 36 s (98 k-points, 7 steps) and 59 s (81 k-points, 11 steps) on 4 vCPUs (AMD EPYC).", "r²SCAN+U relaxation, 3 runs (8 atoms, spin-polarised): from 8 s (48 k-points, 3 steps) to 26 s (100 k-points, 20 steps) on 16 vCPUs (AMD EPYC), summing to 44 s.", "r²SCAN+U single point with band energies, 2 runs (8 atoms, 288 k-points, spin-polarised): 12 s (bands at 29 k-points) and 22 s (bands at 259 k-points) on 16 vCPUs (AMD EPYC).", "Together these used 2.2 vCPU-hours."]}}